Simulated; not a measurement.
{"formula": "BaY2Te4", "space_group": "Pnma", "property": "band gap", "method": {"name": "HSE06, without phonons or spin–orbit coupling, but for the values that name the coupling", "program": "dft", "known_error": "In our tests on 150 semiconductors to which it gave 1 to 4 eV, HSE06 missed the measured gap by 0.3 eV on average, and was up to about 1 eV too narrow in ionic ones."}, "notes": ["The change that spin–orbit coupling makes to the gap is from HSE06 made self-consistent with it.", "HSE06's band edges weren't searched for again with the coupling, so its gap with that may really be narrower.", "In our tests on 16 gaps under 4 eV, HSE06 with the coupling was 0.2 eV narrower than measured on average, and it can be 1 eV narrower in an ionic crystal."], "caution": "The crystal's structure or ground state is in some doubt; see the notes after the results.", "values": {"band_gap_eV": 1.41, "gap_type": "direct", "valence_top_at": "Γ", "conduction_bottom_at": "Γ", "least_direct_gap_eV": 1.41, "band_gap_with_spin_orbit_eV": 1.17, "least_direct_gap_with_spin_orbit_eV": 1.17}, "structure": {"cell": {"a": 13.708, "b": 4.458, "c": 16.193}, "sites": [["Ba", "4c", 0.2385, 0.25, 0.1695], ["Y", "4c", 0.059, 0.25, 0.3906], ["Y", "4c", 0.0815, 0.25, 0.9036], ["Te", "4c", 0.0914, 0.25, 0.5765], ["Te", "4c", 0.2956, 0.25, 0.8387], ["Te", "4c", 0.3723, 0.25, 0.5292], ["Te", "4c", 0.4726, 0.25, 0.284]], "relaxed_in": "r²SCAN+rVV10", "starting_structure": "a measured one from the Crystallography Open Database"}, "ground_state": {"method": "r²SCAN+rVV10", "program": "dft", "energy_above_hull_meV_per_atom": 0, "band_gap_eV": 1.08, "band_gap_with_spin_orbit_eV": 0.88, "magnetic_order": "none"}, "notes_on_the_results": {"notes": ["The remaining notes are on the crystal's structure and ground state.", "The ground state's band edges weren't searched for again with spin–orbit coupling, so its gap with that may be too wide."]}, "run_times": {"this_property": ["HSE06 single point with band energies (28 atoms, 6 k-points, bands at 5 k-points): 51 s on 32 vCPUs (AMD EPYC).", "HSE06 single point (28 atoms, 4 k-points): 23 s on 32 vCPUs (AMD EPYC).", "HSE06+SOC single point (28 atoms, 4 k-points): 1.7 min on 32 vCPUs (AMD EPYC).", "Together these used 95 vCPU-minutes."]}}